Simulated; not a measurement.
{"formula": "Cs2Sn(NH2)6", "space_group": "P-3", "property": "electric field gradients and quadrupole couplings", "method": {"name": "r²SCAN+rVV10", "program": "dft", "known_error": "In our tests on 74 crystals, 83 quadrupole couplings of various elements lay typically 10% from the measured ones, and within 25% four times in five, though small ones can be far off."}, "notes": ["The gradients are for atoms at rest. Vzz is the tensor's principal value of largest size. A coupling is the size of eQVzz/h, for the isotope's tabulated quadrupole moment Q (Stone, IAEA, INDC(NDS)-0833, 2021). A site's number counts its element's sites in the structure's order.", "Spin–orbit coupling is left out, which can move the gradients at and beside Sn. In our tests it moved some heavy elements' by next to nothing, and Bi's in Bi₂Se₃ by over half.", "Our tests had no ²H, and no ¹⁴N in a molecule. Where water or a CH₃, NH₃ or NH₄ group turns, a measured coupling is an average, and can be far smaller.", "The remaining notes are on the crystal's structure and ground state.", "The gap in r²SCAN+rVV10 is typically 20 to 30% too narrow, by our tests."], "values": {"sites": {"Cs": {"Vzz_1e21_V_per_m2": 6.67, "asymmetry": 0.0, "isotope": "133Cs", "quadrupole_coupling_size_MHz": 0.553, "highest_NQR_line_MHz": 0.119}, "Sn": {"Vzz_1e21_V_per_m2": -1.15, "asymmetry": 0.0}, "N": {"Vzz_1e21_V_per_m2": -6.65, "asymmetry": 0.64, "Vzz_axis": "at 77° to the line to its nearest atom, an H", "isotope": "14N", "quadrupole_coupling_size_MHz": 3.29, "highest_NQR_line_MHz": 2.99}, "H1": {"Vzz_1e21_V_per_m2": 3.77, "asymmetry": 0.11, "isotope": "2H", "quadrupole_coupling_size_MHz": 0.261, "highest_NQR_line_MHz": 0.203}, "H2": {"Vzz_1e21_V_per_m2": 3.71, "asymmetry": 0.11, "isotope": "2H", "quadrupole_coupling_size_MHz": 0.257, "highest_NQR_line_MHz": 0.199}}}, "structure": {"cell": {"a": 6.869, "c": 5.554}, "sites": [["Cs", "2d", "1/3", "2/3", 0.2402], ["Sn", "1a", 0, 0, 0], ["N", "6g", 0.1071, 0.3028, 0.7824], ["H", "6g", 0.0682, 0.2584, 0.6064], ["H", "6g", 0.1269, 0.7226, 0.7853]], "relaxed_in": "r²SCAN+rVV10", "starting_structure": "a calculated one from the Materials Project"}, "ground_state": {"method": "r²SCAN+rVV10", "program": "dft", "energy_above_hull_meV_per_atom": 0, "magnetic_order": "none"}, "notes_on_the_results": {"notes": ["By Löwdin's projections, N's p orbital along the axis of Vzz holds 1.70 electrons, and the two across it 1.34 each on average. These counts move charge from anions to cations, so they compare only between sites with like neighbours, and to about 0.03 electron. In our tests such counts followed large changes of a gradient, but not always those of about 10%."]}, "run_times": {"this_property": ["r²SCAN+rVV10 single point with electric field gradients (21 atoms, 180 k-points): 6 s on 16 vCPUs (AMD EPYC).", "r²SCAN+rVV10 single point (21 atoms, 180 k-points): 7 s on 16 vCPUs (AMD EPYC).", "Together these used 3.5 vCPU-minutes."]}}